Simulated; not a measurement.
{"reaction": "TeH(NHtBu) → Te + tBuNH2", "what": "Reductive elimination of H–NHtBu from (tert-butylamido)hydridotellurium, in the gas", "ligands": {"NHtBu": "tert-butylamido"}, "about": "Each species is calculated as one uncharged molecule in vacuum, in its lowest form found, whatever its form in a real solid, liquid or vapour. Molecules are chosen to fill series, and some have never been made.", "series": ["Reductive elimination of H–NHtBu from MH(NHtBu), in the gas", "Reductive elimination of H–X from TeHX, in the gas"], "method": {"program": "The DFT code, in Gaussian basis sets, with all electrons and scalar relativity (X2C).", "structures": "Shapes, conformers and spins were searched with the learned potential OrbMol-v2. The lowest few of each spin were then relaxed in PBE0-D3(BJ), which also gave the harmonic vibrations. That used x2c-TZVPPall on C and H, and the energies' basis on other atoms.", "energies": "Single points on those structures, each with a search for lower electronic states, in x2c-TZVPPall (quadruple zeta from K on) with added diffuse functions, and with no counterpoise correction. Open shells are unrestricted, and so is a singlet where that lowers it. Each species has the spin that is lowest in ωB97M-V, which is the main method. ωB97M(2) is a double hybrid.", "CCSD(T)": "On restricted Hartree–Fock orbitals, in x2c-TZVPPall, plus MP2's change on going to x2c-QZVPPall with added diffuse functions. Hf to Hg instead have cc-pwCVTZ-PP and cc-pwCVQZ-PP, with core potentials. The valence is correlated, with any shells just under it, and the rest is frozen. It isn't extrapolated to a complete basis.", "thermal_terms": "An ideal gas at 1 bar, of rigid rotors with PBE0-D3(BJ)'s unscaled harmonic vibrations. The entropy of modes under about 100 cm⁻¹ is damped by Grimme's formula. Only one conformer counts, so entropies and free energies of floppy molecules are rough. All the methods share these terms, and the spin–orbit shift.", "charges_and_bond_orders": "Intrinsic charges and spin populations come from the DFT code's own form of intrinsic atomic orbitals, and bond orders are Wiberg–Mayer indices in similar orbitals.", "spin_orbit_coupling": "Only degenerate radicals' first-order lowering is counted, from their PBE0 orbitals, or for a free atom from the DFT code's built-in PBE atom."}, "check_against_measurements": "This reaction counts as unchecked, as the check had too few cases like it. On 16 measured enthalpies of reductive elimination (of H2, CH4, SiH4 or a halogen, mostly from groups 13 and 14), ωB97M-V is off by a mean of 11 kJ/mol (3.7%), and passes the marks that were set beforehand.", "check_of_the_search": "Of 139 random reactions that were searched again, with 2.5 times the effort and other random starts, 0 of 263 species and 2 of 32 saddles came out over 4 kJ/mol lower. The largest fall in a barrier was 41 kJ/mol (13%). The reaction enthalpies moved by a mean of 0.1 kJ/mol (0.04%). That leaves out 1 whose repeat hadn't ended.", "doubts": ["Te has a degenerate ground state, whose spin–orbit lowering (about 27 kJ/mol to first order) is treated only roughly, and may be missed in part or wholly. Every method shares that error."], "products_less_reactants": {"enthalpy_at_298_K_kJ_per_mol": {"ωB97M-V": 44.4, "PBE0-D3(BJ)": 56.3, "r²SCAN-D4": 52.3, "ωB97M(2)": 54.9, "CCSD(T)": 50.8}, "agreement": "The 5 values agree on its sign. They span 12 kJ/mol, or 27% of ωB97M-V's.", "its_parts_kJ_per_mol": {"ωB97M-V electronic energy": 59.6, "spin–orbit shift": -26.6, "PBE0-D3(BJ) zero-point energy": 10.0, "heating to 298 K": 1.5}, "PBE0-D3(BJ)_entropy_at_298_K_J_per_mol_K": 121, "ωB97M-V_Gibbs_energy_at_1_bar_kJ_per_mol": {"298 K": 8, "500 K": -17, "700 K": -41}, "D3(BJ)_dispersion's_part_of_PBE0's_value_kJ_per_mol": 12.5}, "barrier": {"path": "One step, in the reactant's spin, in which a hydrogen moves from the centre to the ligand, which leaves. No other mechanism was searched, and one may be faster. No saddle in the product's spin was searched, nor the crossing to it, so the real rate may be higher or lower by powers of ten.", "search": "It's the lowest found in 24 tries with the learned potential OrbMol-v2, refined in PBE0-D3(BJ). Only the potential's own saddle, which lies close by, was followed downhill to both sides.", "check_against_measurements": "This reaction counts as unchecked, as the check had too few cases like it. A check on 9 measured activation energies (of β-hydride elimination from alkyls of B, Al and Ga, and of the decay of SiH4, Si2H6 and GeH4) missed its marks, as only 5 gave a saddle in PBE0. With ωB97M-V added for such saddles, 9 of the same cases give one, and ωB97M-V is off by a mean of 10 kJ/mol (6.3%), and most on Si2H6, whose saddle lies under its products. Its changes between like molecules are 83% off, and too few are clear for a verdict.", "notes": ["The saddle is a singlet, and leads to products of that spin or to their complex. Reaching the triplet product needs a change of spin, and a saddle in that spin may lie lower."], "from_the_separate_reactants_to_the_saddle_without_tunnelling": {"enthalpy_at_298_K_kJ_per_mol": {"ωB97M-V": 146.8, "PBE0-D3(BJ)": 135.8, "r²SCAN-D4": 128.9, "ωB97M(2)": 141.6, "CCSD(T)": 137.4}, "agreement": "The 5 values agree on its sign. They span 18 kJ/mol, or 12% of ωB97M-V's.", "its_parts_kJ_per_mol": {"ωB97M-V electronic energy": 154.5, "spin–orbit shift": -1.9, "PBE0-D3(BJ) zero-point energy": -5.2, "heating to 298 K": -0.6}, "PBE0-D3(BJ)_entropy_at_298_K_J_per_mol_K": -2, "ωB97M-V_Gibbs_energy_at_1_bar_kJ_per_mol": {"298 K": 147, "500 K": 148, "700 K": 149}, "D3(BJ)_dispersion's_part_of_PBE0's_value_kJ_per_mol": -0.1}, "saddle_in_PBE0-D3(BJ)": {"imaginary_wavenumber_cm⁻¹": 1493, "breaking": [{"bond": "Te–H", "length_Å": 1.746, "order": 0.69}, {"bond": "Te–N", "length_Å": 2.173, "order": 0.94}], "forming": [{"bond": "N–H", "length_Å": 1.506, "order": 0.26}], "moving_hydrogen's_intrinsic_charge_e": 0.17, "centre's_intrinsic_charge_e": -0.05, "atoms_Å": "Te 0.000 0.000 0.000; H -0.206 0.672 1.598; C 0.329 3.306 -1.048; C 0.319 3.115 0.461; C -0.343 4.310 1.143; C 1.733 2.932 0.986; N -0.485 1.944 0.842; H 0.942 4.163 -1.330; H -0.682 3.469 -1.430; H 0.744 2.422 -1.540; H 0.213 5.224 0.925; H -1.367 4.448 0.786; H -0.369 4.167 2.224; H 1.726 2.801 2.069; H 2.338 3.807 0.744; H 2.202 2.055 0.536; H -1.470 2.075 0.649"}}, "rates": {"method": "Transition-state theory for this one path, with no tunnelling or recrossing. It's capped where the step or its reverse would outrun the collisions of hard spheres 5 Å across. No saddle in the product's spin was searched, nor the crossing to it, so the real rate may be higher or lower by powers of ten. It's the forward rate alone, in the high-pressure limit, so a small molecule at a reactor's pressure can be far slower, and a surface far faster. The rates aren't checked against measurements, and an error of 10 kJ/mol changes one 8-fold at 300 °C. The methods share their entropies, whose error can be tenfold too, and isn't in the spread.", "200 °C": {"log10_of_the_rate_per_s": {"ωB97M-V": -3.3, "PBE0-D3(BJ)": -2.1, "r²SCAN-D4": -1.4, "ωB97M(2)": -2.8, "CCSD(T)": -2.3}, "spread_across_methods_in_powers_of_ten": 2.0, "in_ωB97M-V": {"set_by": "the saddle", "ΔH_kJ_per_mol": 146, "log10_of_the_prefactor_of_exp(−ΔH/RT)_per_s": 12.8}}, "300 °C": {"log10_of_the_rate_per_s": {"ωB97M-V": -0.5, "PBE0-D3(BJ)": 0.5, "r²SCAN-D4": 1.2, "ωB97M(2)": 0.0, "CCSD(T)": 0.4}, "spread_across_methods_in_powers_of_ten": 1.6, "in_ωB97M-V": {"set_by": "the saddle", "ΔH_kJ_per_mol": 145, "log10_of_the_prefactor_of_exp(−ΔH/RT)_per_s": 12.8}}, "400 °C": {"log10_of_the_rate_per_s": {"ωB97M-V": 1.6, "PBE0-D3(BJ)": 2.4, "r²SCAN-D4": 3.0, "ωB97M(2)": 2.0, "CCSD(T)": 2.3}, "spread_across_methods_in_powers_of_ten": 1.4, "in_ωB97M-V": {"set_by": "the saddle", "ΔH_kJ_per_mol": 145, "log10_of_the_prefactor_of_exp(−ΔH/RT)_per_s": 12.8}}}, "species": [{"species": "TeH(NHtBu)", "name": "(tert-butylamido)hydridotellurium", "formula": "C4H11NTe", "spin": "singlet", "starts_relaxed": {"by the learned potential": 32, "by DFT, until clearly higher": 2}, "in_PBE0-D3(BJ)": {"bonds_to_the_centre": [{"ligand": "H", "count": 1, "distances_Å": {"Te–H": 1.675}, "bond_order": 0.94, "relaxed_force_constant_N_per_m": 248, "ligand's_intrinsic_charge_e": -0.06}, {"ligand": "NHtBu", "count": 1, "distances_Å": {"Te–N": 2.014}, "bond_order": 0.94, "relaxed_force_constant_N_per_m": 249, "ligand's_intrinsic_charge_e": -0.26}], "angles_degrees": {"H–Te–N": [100]}, "centre's_charge_e": {"intrinsic": 0.32, "Bader": 0.66}, "dipole_moment_D": 1.36, "highest_filled_level_eV": -6.2, "orbital_gap_eV": 5.33, "zero_point_energy_kJ_per_mol": 380.1, "entropy_at_298_K_J_per_mol_K": 386, "strongest_harmonic_infrared_bands_[cm⁻¹,km/mol]": [[538, 46], [1246, 59], [2060, 87], [3041, 46], [3119, 52]], "atoms_Å": "Te 0.000 0.000 0.000; H 0.107 -1.513 0.712; C -0.305 -2.723 -2.199; C -0.651 -1.320 -2.688; C -1.798 -1.393 -3.691; C 0.563 -0.680 -3.343; N -1.130 -0.443 -1.607; H -1.168 -3.189 -1.716; H 0.005 -3.361 -3.029; H 0.515 -2.691 -1.478; H -1.517 -2.005 -4.549; H -2.685 -1.842 -3.236; H -2.059 -0.394 -4.043; H 0.313 0.314 -3.717; H 0.908 -1.292 -4.178; H 1.385 -0.583 -2.632; H -2.049 -0.728 -1.297"}}, {"species": "Te", "name": "tellurium atom", "formula": "Te", "spin": "triplet", "⟨S²⟩_in_ωB97M-V": 2.003, "spins_tried": ["singlet", "triplet"], "electronic_energies_of_other_low_spins_over_this_one_kJ_per_mol": {"broken-symmetry singlet (a mixture of spins, with ⟨S²⟩ = 1.01 in ωB97M-V)": {"ωB97M-V": 29.7, "PBE0-D3(BJ)": 32.4, "r²SCAN-D4": 31.2, "ωB97M(2)": 35.5}}, "in_PBE0-D3(BJ)": {"centre's_intrinsic_spin_population": 2.0, "dipole_moment_D": 0.0, "highest_filled_level_eV": -6.29, "orbital_gap_eV": 2.26, "zero_point_energy_kJ_per_mol": 0.0, "entropy_at_298_K_J_per_mol_K": 183, "atoms_Å": "Te 0.000 0.000 0.000"}}, {"species": "tBuNH2", "name": "tert-butylamine", "formula": "C4H11N", "smiles": "CC(C)(C)N", "spin": "singlet"}], "run_times": ["search over shapes, conformers and spins, with the learned potential OrbMol-v2, 2 runs (16 to 17 atoms): 21 to 128 s each on 4 vCPUs (AMD EPYC, Intel Xeon).", "PBE0-D3(BJ) relaxations and vibrations, in the DFT code (17 atoms): 157 s on 8 vCPUs (AMD EPYC).", "single points in four functionals, with PBE0's charges and bond orders, in the DFT code, 2 runs (17 atoms): 128 to 267 s each on 8 vCPUs (AMD EPYC).", "PBE0-D3(BJ) relaxations and vibrations, in the DFT code, 2 runs (1 to 16 atoms): 31 s each on 4 vCPUs (AMD EPYC).", "single points in four functionals, with PBE0's charges and bond orders, in the DFT code, 3 runs (1 to 16 atoms): 12 to 60 s each on 4 vCPUs (AMD EPYC).", "PBE0 single points without and with spin–orbit coupling, in the DFT code, 4 runs (1 to 17 atoms): 6 to 26 s each on 4 vCPUs (AMD EPYC).", "CCSD(T) in a triple-zeta basis, and MP2 in a quadruple-zeta one, in the DFT code, 3 runs (16 to 17 atoms): 29 to 269 s each on 16 vCPUs (AMD EPYC).", "CCSD(T) in a triple-zeta basis, and MP2 in a quadruple-zeta one, in the DFT code (1 atoms): 10 s on 4 vCPUs (AMD EPYC).", "search for the saddle point, with the learned potential OrbMol-v2 (17 atoms): 259 s on 4 vCPUs (AMD EPYC).", "PBE0-D3(BJ) saddle search and vibrations, in the DFT code (17 atoms): 136 s on 8 vCPUs (AMD EPYC)."]}